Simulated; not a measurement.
{"formula": "Ge2SbTe4", "space_group": "C2/m", "property": "Bader charges", "method": {"name": "r²SCAN+rVV10, with Bader's analysis of the density", "program": "our DFT code", "known_error": "In our tests on over 100 crystals, our DFT code's and VASP's mean charges of an element differed by 0.01 e in the median, and by about 0.3 e at most, in perchlorates, where our DFT code's match a calculation with all the electrons."}, "notes": ["A Bader charge is not an oxidation state: in a salt it's usually smaller, and in an alloy it also counts how the atoms share the space.", "Our own script averages the atoms' charges, and gives any maximum of the density on a bond between two like atoms of a non-metal or metalloid to those atoms.", "Electrons between the atoms, as in an electride, count as an atom's unless the density has a maximum there.", "The values leave out spin–orbit coupling."], "structure": {"cell": {"a": 16.068, "b": 4.076, "c": 7.153, "beta": 115.79}, "sites": [["Ge", "4i", 0.2544, 0, 0.282], ["Sb", "2a", 0, 0, 0], ["Te", "4i", 0.1291, 0, 0.4662], ["Te", "4i", 0.3694, 0, 0.04]], "relaxed_in": "r²SCAN+rVV10", "starting_structure": "a calculated one from the Alexandria database"}, "values": {"mean_charges_e": {"Ge": 0.43, "Sb": 0.58, "Te": -0.36}, "mean_basin_volumes_Å3": {"Ge": 19.2, "Sb": 25.1, "Te": 36.8}}, "ground_state": {"method": "r²SCAN+rVV10", "program": "our DFT code", "energy_above_hull_meV_per_atom": 87, "magnetic_order": "none"}, "run_times": {"this_property": ["Our DFT code, r²SCAN+rVV10 single point with Bader charges (7 atoms, 432 k-points): 14 s on 16 vCPUs (AMD EPYC)."]}}